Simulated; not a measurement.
{"formula": "TlTiWO5F", "space_group": "Ima2", "property": "refractive index and optical absorption", "method": {"name": "r²SCAN by independent particles, moved to HSE06's gap, without excitons, local fields, phonons or spin–orbit coupling", "program": "dft", "known_error": "In our tests on 54 crystals with direct gaps over 1.2 eV, it missed the refractive index measured below the gap by 3% on average, while Abbe numbers were about a quarter too high, and absorption near the edge was often only half the measured."}, "notes": ["If p, d or f levels of Tl and W form a band edge, spin–orbit coupling mixes them, which can brighten a weak or forbidden transition, though not one that parity forbids.", "The onsets share the error of HSE06's gap. In our tests on 35 oxides of early transition metals to which it gave over 4 eV, HSE06's gap was always wider than the measured one, mostly an edge of absorption, by 1.0 eV on average.", "In our tests on five halides of Tl or Pb, HSE06's gap with the coupling was 0.4 to 1.0 eV narrower than the measured one.", "Coordinates of k are in the reciprocal axes of the conventional cell.", "The remaining notes are on the crystal's structure and ground state.", "In a wide-gap oxide of Ti, V, Nb, Ta, Mo or W, the gap in r²SCAN is typically 0 to 15% below the measured edge of absorption, by our tests."], "caution": "Some of these results are doubtful; see the notes after them.", "values": {"refractive_index_at_long_wavelengths": 2.16, "electronic_permittivity": 4.66, "refractive_index_at_589_nm": 2.25, "refractive_index_at_589_nm_by_polarisation": {"along a": 2.34, "along b": 2.28, "along c": 2.11}, "birefringence_at_long_wavelengths": 0.2, "birefringence_at_589_nm": 0.232, "abbe_number": 18, "onset_of_direct_absorption_at_1_per_μm_eV": 4.4, "onset_above_band_gap_eV": 0.07, "onset_of_direct_absorption_at_10_per_μm_eV": 4.53, "direct_absorption_at_589_nm_per_μm": 0, "efficiency_of_an_ideal_solar_cell_0.5_μm_thick_by_direct_absorption_percent": 0.0}, "structure": {"cell": {"a": 7.243, "b": 10.176, "c": 7.394}, "sites": [["Tl", "4b", 0.25, 0.1402, 0], ["Ti", "4b", 0.25, 0.7309, 0.358], ["W", "4a", 0, 0, 0.5907], ["O", "4b", 0.25, 0.064, 0.6171], ["O", "8c", 0.0634, 0.6218, 0.3005], ["O", "8c", 0.0658, 0.6269, 0.935], ["F", "4b", 0.25, 0.6815, 0.618]], "relaxed_in": "r²SCAN", "starting_structure": "a calculated one from the Materials Project"}, "ground_state": {"method": "r²SCAN", "program": "dft", "energy_above_hull_meV_per_atom": 22, "magnetic_order": "none"}, "notes_on_the_results": {"notes": ["Every transition is moved up by 0.92 eV, which makes the least direct gap 4.38 eV, as in HSE06. The band gap in HSE06 is 4.33 eV, and without phonons nothing is absorbed between the two.", "The transition across r²SCAN's least direct gap, at a point near k = (0.67, 0, 0), is weak: its Kane energy 2|p|²/m is 0.08 eV, as a mean over polarisations (0.00 along a, 0.25 along b and 0.00 along c). The first transition at that point whose mean Kane energy is 1 eV or more lies 0.43 eV higher.", "The polarisations' onsets lie close together: their spread, from where one reaches 1 per μm to where all do, is 0.06 eV.", "Up to 11 eV, the mean ε₂, smoothed by 0.1 eV, has peaks of 9.5 at 5.5 eV, 4.7 at 7.4 eV and 4.6 at 8.5 eV.", "Spin–orbit coupling, which is left out, narrows the least direct gap by 0.07 eV, and may move the onsets by as much."]}, "run_times": {"this_property": ["HSE06 single point with band energies (18 atoms, 3×3×3 k-mesh, bands at 9 k-points): 26 s on 16 vCPUs (AMD EPYC).", "r²SCAN single point with independent-particle optics (18 atoms, 72 k-points, 36-point k-mesh for the optics, 154 bands, k·p interpolation between the k-points): 82 s on 4 vCPUs (Intel Xeon).", "r²SCAN single point with independent-particle optics (18 atoms, 72 k-points, 1 k-point for the optics, 50 empty bands): 40 s on 4 vCPUs (Intel Xeon).", "Together these used 15 vCPU-minutes."]}}